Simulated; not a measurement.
{"formula": "Ag8TeSe2", "space_group": "Cm", "property": "relaxed structure and formation energy", "method": {"name": "r²SCAN", "program": "dft", "known_error": "On compounds other than oxides and halides in our tests, it missed measured formation enthalpies by 0.06 eV per atom and volumes by 1.6% on average. Its competing phases and elements may have used any of our builds. Put on one zero, their energies agreed within 0.13 meV per atom in nine of ten, but about one magnetic run in fifty ended in another state."}, "notes": ["The values with spin–orbit coupling rest on a further run, with no atom moved. All the others leave it out.", "The hull is built from a list of measured and predicted phases of these elements, in the same method. Most of those were relaxed by a learned potential and then loosely by DFT, which in a few left the potential's cell as it was.", "In our tests the cohesive energies of 22 transition metals missed by 0.4 eV per atom on average, and a compound carries its elements' errors in proportion.", "A label such as Ag1 counts that element's sites, in the structure's order.", "The formation energy is relative to fcc Ag, trigonal Te and trigonal Se.", "Our list of phases has no other structure of this formula, so none was compared.", "r²SCAN puts Cu's and Ag's filled d levels too high, so such a compound's gap is typically 0.6 to 1.1 eV too narrow, and can close."], "caution": "Some of these results are doubtful; see the notes after them.", "values": {"formation_energy_eV_per_atom": -0.04, "energy_above_hull_meV_per_atom": 60, "cohesive_energy_eV_per_atom": 2.79, "band_gap_eV": 0.0, "states_at_fermi_level_per_eV_per_atom": 0.08, "unenhanced_sommerfeld_coefficient_mJ_per_K2_per_mol_of_atoms": 0.19, "density_g_per_cm3": 8.27, "volume_Å3_per_atom": 20.97, "magnetic_order": "none", "formation_energy_with_spin_orbit_eV_per_atom": -0.037, "band_gap_with_spin_orbit_eV": 0.0, "states_at_fermi_level_with_spin_orbit_per_eV_per_atom": 0.08, "dimensions_of_bonding": 3, "is_polar": true, "nearest_neighbours_Å": {"Ag–Se": 2.65, "Ag–Ag": 2.78, "Ag–Te": 2.92}, "neighbours": {"Ag1": "10 Ag at 2.78 to 3.08 Å and 2 Te at 2.92 and 3.08 Å", "Ag2": "8 Ag at 2.79 to 2.92 Å, 1 Te at 3.15 Å and 2 Se at 3.29 Å", "Ag3": "2 Se at 2.82 and 2.84 Å, 7 Ag at 2.87 to 3.09 Å and 1 Te at 3.02 Å", "Ag4": "2 Se at 2.65 and 2.74 Å, 4 Ag at 2.90 to 3.04 Å and 2 Te at 2.94 and 3.11 Å", "Ag5": "2 Se at 2.65 and 2.71 Å, 6 Ag at 2.78 to 3.09 Å and 1 Te at 3.43 Å", "Te": "11 Ag at 2.92 to 3.43 Å", "Se": "7 Ag (6 at 2.65 to 2.84 and 1 at 3.29 Å)"}, "lowest_mixture_of_other_formulas": [{"formula": "Ag2Se", "space_group": "P2_12_12_1", "share_of_atoms": 0.545, "formation_energy_eV_per_atom": -0.132, "structure_is_from": "the Materials Project"}, {"formula": "Ag2Te", "space_group": "P2_1/c", "share_of_atoms": 0.273, "formation_energy_eV_per_atom": -0.103, "structure_is_from": "our own calculations"}, {"formula": "Ag", "share_of_atoms": 0.182}], "energy_above_that_mixture_meV_per_atom": 60}, "structure": {"cell": {"a": 7.684, "b": 15.16, "c": 4.364, "beta": 114.86}, "sites": [["Ag", "2a", 0, 0, 0], ["Ag", "2a", 0.2781, 0, 0.7041], ["Ag", "4b", 0.007, 0.1428, 0.5043], ["Ag", "4b", 0.2122, 0.3623, 0.7892], ["Ag", "4b", 0.3126, 0.1142, 0.2271], ["Te", "2a", 0.7051, 0, 0.2565], ["Se", "4b", 0.3818, 0.2118, 0.7687]], "relaxed_in": "r²SCAN", "before_relaxation": {"source": "a calculated one from the Alexandria database", "space_group": "Cm", "cell": {"a": 7.241, "b": 15.207, "c": 4.467, "beta": 103.32}, "sites": [["Ag", "2a", 0, 0, 0], ["Ag", "2a", 0.2901, 0, 0.6274], ["Ag", "4b", 0.0022, 0.1327, 0.5032], ["Ag", "4b", 0.1999, 0.3576, 0.9073], ["Ag", "4b", 0.3209, 0.1148, 0.1411], ["Te", "2a", 0.7029, 0, 0.3445], ["Se", "4b", 0.3534, 0.214, 0.6572]]}}, "notes_on_the_results": {"notes": ["DFT reaches this structure both by itself and after a learned potential has taken the relaxation's first steps. No distortion of lower symmetry was looked for, except any that an order of spins or orbitals brings, so the crystal may be unstable against one.", "The states at the Fermi level are averaged over about 0.1 eV. Its bands overlap so little that this average may be what gives it most of them, so they and the Sommerfeld coefficient are only rough.", "The crystal's relaxation moved far from the starting structure.", "Through its 1 to 2 Te and 0 to 2 Se, each Ag shares edges with 2 to 7 Ag, and corners with 14 to 18 Ag (Ag–Te/Se–Ag 55 to 176°).", "No lower state came from starting with parallel spins.", "It has no gap, as the valence and conduction bands overlap, by at least 0.17 eV.", "With spin–orbit coupling it has no gap, as the valence and conduction bands overlap by at least 0.19 eV. Without it there is none, as they overlap by at least 0.17 eV. The two overlaps come from different k-points, so a change in them needn't all be the coupling's."]}, "run_times": {"relaxation_and_ground_state": ["The learned potential PET-MAD, first guess at the structure, which DFT may not use (11 atoms): 15 s on 4 vCPUs (AMD EPYC).", "r²SCAN single point, 3 runs (11 atoms): from 16 s (144 k-points, light settings) to 22 s (54 k-points, spin-polarised) on 4 vCPUs (AMD EPYC), summing to 57 s.", "r²SCAN single point, 4 runs (11 atoms): from 11 s (144 k-points, spin-polarised, light settings) to 64 s (420 k-points) on 16 vCPUs, summing to 2.2 min.", "r²SCAN relaxation, 2 runs (11 atoms): 6 s (54 k-points, 2 steps) and 21 s (189 k-points, 8 steps) on 16 vCPUs (AMD EPYC).", "r²SCAN relaxation (11 atoms, 45 k-points, 12 steps): 83 s on 4 vCPUs (Intel Xeon).", "r²SCAN single point with band energies, 3 runs (11 atoms, 225 k-points): from 18 s (bands at 11 k-points) to 74 s (bands at 328 k-points) on 16 vCPUs (Intel Xeon), summing to 2.0 min.", "r²SCAN single point with density of states (11 atoms, 80 k-points, 640-point k-mesh for the density of states): 36 s on 16 vCPUs (AMD EPYC).", "r²SCAN+SOC single point with density of states (11 atoms, 80 k-points, 640-point k-mesh for the density of states): 3.7 min on 16 vCPUs (AMD EPYC).", "r²SCAN+SOC single point with band energies (11 atoms, 80 k-points, bands at 11 k-points): 31 s on 16 vCPUs (Intel Xeon).", "Together these used 2.7 vCPU-hours."]}}